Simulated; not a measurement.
{"formula": "Bi3ScO6", "space_group": "R-3", "property": "elastic stiffness", "method": {"name": "r²SCAN, from the stresses under strains of about 1% with the atoms relaxed, at 0 K", "program": "dft", "known_error": "In our tests of r²SCAN on semiconductors and insulators without moments, the bulk modulus was typically 6% from the measured one (167 crystals), and the shear modulus 4%, mostly too high (57)."}, "notes": ["The constants are the independent ones, in Voigt's notation, with x along a and y in the plane of a and b.", "The first three moduli are a polycrystal's, as Hill's means of Reuss's and Voigt's bounds, and they give the sound speeds and the Debye temperature. The hydrostatic bulk modulus is a single crystal's, in the limit of zero pressure. The minimum conductivity is Cahill's estimate of what vibrations alone would carry in the same solid fully disordered, at high temperature, and isn't the crystal's.", "An elastically stable crystal can still have unstable vibrations.", "The values leave out spin–orbit coupling.", "The remaining notes are on the crystal's structure and ground state.", "With spin–orbit coupling a gap in r²SCAN is usually too narrow, so it needn't be nearer the real one than the gap without."], "values": {"bulk_modulus_GPa": 73.9, "shear_modulus_GPa": 35.5, "young_modulus_GPa": 91.9, "poisson_ratio": 0.29, "elastically_stable": true, "elastic_constants_GPa": {"C11": 120, "C12": 45.4, "C13": 54.0, "C33": 118, "C44": 37.0, "C14": -2.6, "C15": -5.5}, "density_g_per_cm3": 7.95, "hydrostatic_bulk_modulus_GPa": 73.9, "bulk_modulus_bounds_GPa": [73.9, 73.9], "shear_modulus_bounds_GPa": [35.1, 36.0], "universal_anisotropy_index": 0.13, "bulk_over_shear_modulus": 2.08, "young_moduli_along_x_y_z_GPa": [89.6, 89.6, 82.8], "linear_compressibilities_along_x_y_z_per_TPa": [4.66, 4.66, 4.21], "longitudinal_sound_speed_km_per_s": 3.91, "transverse_sound_speed_km_per_s": 2.11, "mean_sound_speed_km_per_s": 2.36, "debye_temperature_K": 279, "minimum_lattice_thermal_conductivity_W_per_m_K": 0.71}, "structure": {"cell": {"a": 10.219, "c": 10.647}, "sites": [["Bi", "18f", 0.0488, 0.2577, 0.2023], ["Sc", "3a", 0, 0, 0], ["Sc", "3b", 0, 0, 0.5], ["O", "18f", 0.0213, 0.1723, 0.8767], ["O", "18f", 0.0533, 0.1965, 0.3928]], "relaxed_in": "r²SCAN", "starting_structure": "a calculated one from the Alexandria database"}, "ground_state": {"method": "r²SCAN", "program": "dft", "energy_above_hull_meV_per_atom": 59, "magnetic_order": "none"}, "notes_on_the_results": {"notes": ["The remaining notes are on the crystal's structure and ground state.", "Without spin–orbit coupling, a wide gap in r²SCAN of an oxide of Bi is typically within about 10% of the measured edge of absorption."]}, "run_times": {"this_property": ["r²SCAN relaxation in a fixed cell for the elastic constants, 5 runs (20 atoms, 81 k-points): from 7 s (1 step) to 40 s (6 steps) on 16 vCPUs (AMD EPYC), summing to 2.5 min."]}}